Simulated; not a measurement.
{"series": "Loss of OEt from La(OEt)Z2 as a radical, in the gas", "what_changes": "the ligand Z, which stays", "about": "These values are gathered from the members' own records, and the series may have further members that aren't given here. A pair of members is compared in the methods that have both. The methods disagree on it if two put it in opposite orders, each by more than any stated margin, and it's otherwise too close to tell if one is within that margin. Signs are counted likewise. A percentage is null where the mean size is within the margin. Agreement between methods doesn't show that they're right.", "quantities": [{"quantity": "the reaction's enthalpy at 298 K, in kJ/mol", "methods_and_checks": ["Single points, in Gaussian bases, on PBE0-D3(BJ) structures, with shared vibrational and spin–orbit terms. CCSD(T) is in a triple-zeta basis, with MP2's correction to quadruple zeta. A member may never have been made. The check that follows covers only the members that are marked as within it. On 30 measured transition metals' bond enthalpies (nearly all to F, Cl or methyl, and none of them to Zr or Hf), ωB97M-V is off by a mean of 18 kJ/mol (4.8%), and passes the marks that were set beforehand."], "members": [{"member": "LaCp2(OEt) (Z = Cp)", "note": "CCSD(T) is unsure for LaCp2, whose T1 diagnostic is 0.070.", "ωB97M-V": 474.4, "PBE0-D3(BJ)": 445.0, "r²SCAN-D4": 443.7, "ωB97M(2)": 468.8, "CCSD(T)": 478.2}, {"member": "LaCl2(OEt) (Z = Cl)", "ωB97M-V": 492.8, "PBE0-D3(BJ)": 469.1, "r²SCAN-D4": 466.8, "ωB97M(2)": 489.4, "CCSD(T)": 490.8}, {"member": "La(OEt)3 (Z = OEt, ethoxo)", "ωB97M-V": 448.3, "PBE0-D3(BJ)": 423.4, "r²SCAN-D4": 422.1, "ωB97M(2)": 440.4, "CCSD(T)": 446.8}], "agreement": {"margin": 4.0, "all methods": {"on_each_member's_sign": {"agree": 3, "disagree": 0}, "on_each_pair's_order": {"agree": 3, "disagree": 0}}, "PBE0-D3(BJ) against ωB97M-V": {"on_each_member's_sign": {"agree": 3, "disagree": 0}, "on_each_pair's_order": {"agree": 3, "disagree": 0}, "mean_difference": -26.0, "mean_absolute_difference_as_percent_of_the_mean_size": 5.5, "mean_absolute_difference_in_changes_between_members_as_percent_of_their_mean_size": 12.8}, "r²SCAN-D4 against ωB97M-V": {"on_each_member's_sign": {"agree": 3, "disagree": 0}, "on_each_pair's_order": {"agree": 3, "disagree": 0}, "mean_difference": -27.6, "mean_absolute_difference_as_percent_of_the_mean_size": 5.9, "mean_absolute_difference_in_changes_between_members_as_percent_of_their_mean_size": 10.6}, "ωB97M(2) against ωB97M-V": {"on_each_member's_sign": {"agree": 3, "disagree": 0}, "on_each_pair's_order": {"agree": 3, "disagree": 0}, "mean_difference": -5.63, "mean_absolute_difference_as_percent_of_the_mean_size": 1.2, "mean_absolute_difference_in_changes_between_members_as_percent_of_their_mean_size": 10.1}, "CCSD(T) against ωB97M-V": {"on_each_member's_sign": {"agree": 3, "disagree": 0}, "on_each_pair's_order": {"agree": 3, "disagree": 0}, "mean_difference": 0.1, "mean_absolute_difference_as_percent_of_the_mean_size": 0.5, "mean_absolute_difference_in_changes_between_members_as_percent_of_their_mean_size": 13.0}}}, {"quantity": "the length of the bond that breaks, in Å", "methods_and_checks": ["Relaxed in PBE0-D3(BJ), in the DFT code. On 33 measured gas-phase bond lengths, PBE0-D3(BJ) is off by a mean of 0.009 Å (0.5%), and passes the marks that were set beforehand."], "members": [{"member": "LaCp2(OEt) (Z = Cp)", "PBE0-D3(BJ)": 2.13}, {"member": "LaCl2(OEt) (Z = Cl)", "PBE0-D3(BJ)": 2.073}, {"member": "La(OEt)3 (Z = OEt, ethoxo)", "PBE0-D3(BJ)": 2.146}]}]}